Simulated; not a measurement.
{"formula": "CaY2Se4", "space_group": "Imma", "property": "relaxed structure and formation energy", "method": {"name": "r²SCAN+rVV10", "program": "dft", "known_error": "On compounds with a large volume per atom in our tests, it missed measured formation enthalpies by 0.06 eV per atom and volumes by 1.7% on average. Its competing phases and elements may have used any of our builds. Put on one zero, their energies agreed within 0.13 meV per atom in nine of ten, but about one magnetic run in fifty ended in another state."}, "notes": ["A learned potential took the relaxation's first steps, and DFT finished it. No distortion of lower symmetry was looked for, except any that an order of spins or orbitals brings, so the crystal may be unstable against one.", "The hull is built from a list of measured and predicted phases of these elements, in the same method. Most of those were relaxed by a learned potential and then loosely by DFT, which in a few left the potential's cell as it was.", "In our tests the cohesive energies of 22 transition metals missed by 0.4 eV per atom on average, and a compound carries its elements' errors in proportion.", "A label such as Y1 counts that element's sites, in the structure's order.", "The formation energy is relative to fcc Ca, hcp Y (ferromagnetic in r²SCAN+rVV10, unlike the real metal; the moments lower that metal by about 40 meV per Y atom) and trigonal Se.", "The gap in r²SCAN+rVV10 is typically 20 to 30% too narrow, by our tests."], "structure": {"cell": {"a": 8.254, "b": 8.269, "c": 11.444}, "sites": [["Ca", "4a", 0, 0, 0], ["Y", "4b", 0, 0, 0.5], ["Y", "4c", 0.25, 0.25, 0.25], ["Se", "8h", 0, 0.0113, 0.2534], ["Se", "8i", 0.2434, 0.25, 0.5011]], "relaxed_in": "r²SCAN+rVV10", "before_relaxation": {"source": "a calculated one from the Alexandria database", "space_group": "Imma", "cell": {"a": 8.322, "b": 8.375, "c": 11.536}, "sites": [["Ca", "4a", 0, 0, 0], ["Y", "4b", 0, 0, 0.5], ["Y", "4c", 0.25, 0.25, 0.25], ["Se", "8h", 0, 0.0132, 0.2536], ["Se", "8i", 0.2427, 0.25, 0.5009]]}}, "values": {"formation_energy_eV_per_atom": -2.217, "energy_above_hull_meV_per_atom": 18, "cohesive_energy_eV_per_atom": 5.32, "band_gap_eV": 1.41, "gap_is_direct": true, "least_direct_gap_eV": 1.41, "density_g_per_cm3": 4.54, "volume_Å3_per_atom": 27.9, "magnetic_order": "none", "dimensions_of_bonding": 3, "is_polar": false, "nearest_neighbours_Å": {"Y–Se": 2.82, "Ca–Se": 2.9}, "neighbours": {"Ca": "6 Se (2 at 2.90 and 4 at 2.96 Å) [CaSe₆ octahedron]", "Y1": "6 Se (2 at 2.82 and 4 at 2.88 Å) [YSe₆ octahedron]", "Y2": "6 Se (4 at 2.86 and 2 at 2.87 Å) [YSe₆ octahedron]", "Se1": "3 Y (1 at 2.82 and 2 at 2.86 Å) and 1 Ca at 2.90 Å", "Se2": "3 Y (1 at 2.87 and 2 at 2.88 Å) and 2 Ca at 2.96 Å"}, "lowest_mixture_of_other_formulas": [{"formula": "Y2Se3", "space_group": "Fddd", "share_of_atoms": 0.714, "formation_energy_eV_per_atom": -2.192, "structure_is_from": "the Materials Project"}, {"formula": "CaSe", "space_group": "Fm-3m", "share_of_atoms": 0.286, "formation_energy_eV_per_atom": -2.337, "structure_is_from": "the Materials Project"}], "energy_above_that_mixture_meV_per_atom": 16}, "measured": ["Measured on CaY2Se4 (Yb3Se4 type): density 4.47 g/cm³ (X-ray)."], "notes_on_the_results": {"notes": ["Through its 6 Se, Ca shares edges with 2 Ca and 6 Y, and corners with 6 Y. Through its 6 Se, Y1 shares edges with 2 Ca and 6 Y, and corners with 6 Ca. Through its 6 Se, Y2 shares edges with 4 Ca and 6 Y.", "The crystal lies 18 meV per atom above another structure of this formula, one built by analogy with a form of CaY₂S₄, in space group Pnma. That structure has a formation energy of −2.236 eV per atom and 26.6 Å³ per atom, and is listed with 28 atoms in its primitive cell. On its own mesh of k-points, that structure's gap is 1.5 eV in r²SCAN+rVV10.", "No moments survive from a start with parallel spins.", "The band gap is direct, at Γ."]}, "run_times": {"relaxation_and_ground_state": ["The learned potential PET-MAD, first guess at the structure, which DFT may not use (14 atoms): 12 s on 4 vCPUs (AMD EPYC).", "r²SCAN+rVV10 single point (14 atoms, 3×3×3 k-mesh, spin-polarised): 26 s on 4 vCPUs (AMD EPYC).", "r²SCAN+rVV10 single point (14 atoms, 5×5×5 k-mesh): 9 s on 16 vCPUs (AMD EPYC).", "r²SCAN+rVV10 relaxation (14 atoms, 3×3×3 k-mesh, 5 steps): 11 s on 16 vCPUs (AMD EPYC).", "r²SCAN+rVV10 single point with band energies (14 atoms, 3×3×3 k-mesh, bands at 55 k-points): 13 s on 16 vCPUs (AMD EPYC).", "r²SCAN+rVV10 single point with band energies (14 atoms, 3×3×3 k-mesh, bands at 4 k-points): 18 s on 4 vCPUs (AMD EPYC).", "Together these used 13 vCPU-minutes."]}}